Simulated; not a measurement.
{"formula": "La2TiCuAs2O2", "space_group": "P-4m2", "property": "plasma frequency and Fermi velocity", "method": {"name": "r²SCAN", "program": "The DFT code and BoltzTraP2 26.3.1", "known_error": "In our tests on 28 metals, its plasma frequencies missed the measured ones by 13% in the median and were mostly too high, most of all in the magnets Fe and FeSn, at 1.7 and 2.6 times the measured."}, "notes": ["BoltzTraP2 interpolated the bands from 312 irreducible k-points. The sums over the Fermi surface are at 300 K, without spin–orbit coupling, averaged over magnetic domains. The plasma frequency is Drude's, unscreened. All electrons are taken to have one mean free path λ, which isn't calculated. Correlations that make electrons heavier are left out.", "These are the figures of the magnetic order that is given, and can change much with that order."], "caution": "Some of these results are doubtful; see the notes after them.", "structure": {"cell": {"a": 4.083, "c": 9.092}, "sites": [["La", "2g", 0, 0.5, 0.3664], ["Ti", "1a", 0, 0, 0], ["Cu", "1b", 0.5, 0.5, 0], ["As", "2g", 0, 0.5, 0.8398], ["O", "1c", 0.5, 0.5, 0.5], ["O", "1d", 0, 0, 0.5]], "relaxed_in": "r²SCAN", "starting_structure": "a calculated one from the Open Quantum Materials Database"}, "values": {"plasma_frequency_eV": 1.43, "rms_fermi_velocity_1e5_m_per_s": 2.65, "resistivity_times_mean_free_path_1e-16_ohm_m2": 65.7, "lowest_plasma_frequency_eV": 0.2, "highest_plasma_frequency_eV": 1.75, "resistivity_times_mean_free_path_along_best_axis_1e-16_ohm_m2": 44.1, "resistivity_times_mean_free_path_along_worst_axis_1e-16_ohm_m2": null}, "ground_state": {"method": "r²SCAN", "program": "dft", "energy_above_hull_meV_per_atom": 21, "magnetic_order": "antiferromagnetic"}, "notes_on_the_results": {"notes": ["The plasma frequency is 1.75 eV in the ab plane and 0.20 along c, with a root mean square of 1.43. On their own k-mesh, these sums have 0.21 states per eV and atom at the Fermi level.", "The resistivity times λ is 44.1 × 10⁻¹⁶ Ω m² in the ab plane and 3500 along c, with a harmonic mean of 65.7. A product of over 999 isn't given as a value, since it is only rough, and the k-mesh's noise can make it far too low.", "A plasma frequency under 0.2 eV may be mostly the k-mesh's noise.", "The remaining notes are on the crystal's structure and ground state.", "DFT often gives a metal weak moments that the real one lacks, so this one's may not be real."]}, "run_times": {"this_property": ["r²SCAN single point with band energies, 5 runs (16 atoms, 288 k-points, spin-polarised): from 58 s (bands at 56 k-points) to 2.2 min (bands at 320 k-points) on 16 vCPUs (AMD EPYC), summing to 8.3 min.", "BoltzTraP2, band interpolation and Boltzmann transport, 3 runs (16 atoms, 8 bands): from 2 s (56 irreducible k-points) to 4 s (312 irreducible k-points) on 4 vCPUs (Intel Xeon), summing to 8 s.", "Together these used 2.2 vCPU-hours."]}}